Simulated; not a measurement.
{"formula": "PbSO4", "space_group": "Pnma", "property": "the electronic and static permittivities, Born charges and optical vibrations at Γ", "method": {"name": "the dielectric response, starting from the crystal as relaxed in r²SCANh", "program": "our DFT code", "run_in": "r²SCANh", "by_quantity": ["birefringence: r²SCANh, of the electrons alone, at long wavelengths; in size", "refractive index: r²SCANh, of the electrons alone, at long wavelengths"], "in_general": "Perturbation theory gives the electronic permittivity and, except in most magnets, the Born charges. Where it can't take the ground state's functional, another stands in. Harmonic vibrations give the ions' part. Against measurements, r²SCAN's electronic permittivity was typically 5% off (HSE06's 2%), at worst 31% high or 66% low, and the top frequency 3%. Across 120 crystals, r²SCAN's static permittivity was typically 4% off below 20, and 21% above. Our DFT code gives the electrons' response and force constants. A repeat uses VASP. Our own scripts take slopes where runs give only forces or Berry phases, impose symmetry and sum rules, find the modes, and apply Gonze and Lee's formulas.", "caveats": ["Our DFT code calculated the response to a field and the vibrations at Γ by perturbation theory in r²SCANh, for the relaxed crystal. The force constants come from a coarser k-mesh than usual, and are corrected by the change that r²SCAN shows between the two. The field's k-mesh was a little too coarse. So the response is corrected by two thirds of the change that r²SCAN shows from that mesh to a converged one, since HSE06's electronic permittivity changed by about that share in our tests."]}, "caution": "Some of these results are doubtful; see the notes after them.", "structure": {"cell": {"a": 8.446, "b": 5.412, "c": 6.973}, "sites": [["Pb", "4c", 0.1931, 0.25, 0.1703], ["S", "4c", 0.0652, 0.25, 0.6817], ["O", "4c", 0.1952, 0.25, 0.5402], ["O", "4c", 0.4092, 0.25, 0.9082], ["O", "8d", 0.0819, 0.027, 0.8047]], "relaxed_in": "r²SCANh", "starting_structure": "a measured one from the Crystallography Open Database"}, "values": {"electronic_permittivity": 3.4, "static_permittivity": null, "refractive_index": 1.845, "birefringence": 0.019, "lowest_optical_vibration_at_Γ_in_cm⁻¹": -19, "highest_vibration_at_Γ_without_the_longitudinal_shift_in_cm⁻¹": 1233, "highest_vibration_at_Γ_with_the_longitudinal_shift_in_cm⁻¹": 1246}, "notes_on_the_results": {"notes": ["Our DFT code calculated the response to a field and the vibrations at Γ by perturbation theory in r²SCANh, for the relaxed crystal. The force constants come from a coarser k-mesh than usual, and are corrected by the change that r²SCAN shows between the two. The field's k-mesh was a little too coarse. So the response is corrected by two thirds of the change that r²SCAN shows from that mesh to a converged one, since HSE06's electronic permittivity changed by about that share in our tests. Uncorrected, its mean is 3.39.", "Electronic permittivity ε∞, with the ions held: 3.44 along a, 3.40 along b and 3.37 along c, with a mean of 3.40. Well below the gap and above the vibrations, the mean gives a refractive index of 1.845, and the birefringence is 0.019.", "Born charges in e, as means over directions: Pb +3.47 (principal values +3.19, +3.31 and +3.93), S +3.88 (principal values +3.63, +3.71 and +4.30), O1 −1.79 (principal values −2.76, −1.41 and −1.19), O2 −1.69 (principal values −2.90, −1.16 and −1.02), O3 −1.94 (principal values −2.71, −1.68 and −1.42).", "The static permittivity is too unsure to count as a result. It rests on a polar vibration so soft, at 34 cm⁻¹, that a small error in the forces would change it by more than a fifth. As calculated, the static permittivity would be 36.4 along a, 74.7 along b and 26.0 along c, with a mean of 45.7.", "Optical vibrations at Γ, without the longitudinal shift, run from 19i to 1233 cm⁻¹, and number 69. The lowest one's kinetic energy is 79% Pb and 20% O, and the highest one's 56% O and 44% S. With the field that a long polar wave brings, the highest frequency in any direction is 1246 cm⁻¹."], "on_the_method": {"caveats": ["The static permittivity is too unsure to count as a result. It rests on a polar vibration so soft, at 34 cm⁻¹, that a small error in the forces would change it by more than a fifth."]}}, "run_times": {"this_calculation": ["Our DFT code, r²SCANh DFPT Γ-point phonons with their ground state (24 atoms, 12 k-points): 17 min on 16 vCPUs (AMD EPYC).", "Our DFT code, r²SCAN DFPT Γ-point phonons with their ground state, 2 runs (24 atoms): 1.9 min (12 k-points) and 3.0 min (36 k-points) on 16 vCPUs (AMD EPYC).", "Our DFT code, r²SCANh single point (24 atoms, 12 k-points): 26 s on 16 vCPUs (AMD EPYC).", "Our DFT code, r²SCANh DFPT permittivity and Born charges with their ground state (24 atoms, 12 k-points): 5.8 min on 16 vCPUs (Intel Xeon).", "Our DFT code, r²SCAN DFPT permittivity and Born charges with their ground state, 2 runs (24 atoms): 29 s (12 k-points) and 1.7 min (36 k-points, 144-point k-mesh for the field's response in a reduced basis) on 16 vCPUs (AMD EPYC).", "Together these used 8.0 vCPU-hours."]}}